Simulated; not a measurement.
{"formula": "Na2PdIn8", "space_group": "P4/mmm", "property": "electric field gradients and quadrupole couplings", "method": {"name": "r²SCAN", "program": "dft", "known_error": "In our tests on 74 crystals, 83 quadrupole couplings of various elements lay typically 10% from the measured ones, and within 25% four times in five, though small ones can be far off."}, "notes": ["Spin–orbit coupling is left out, which can move the gradients at and beside In. In our tests it moved some heavy elements' by next to nothing, and Bi's in Bi₂Se₃ by over half."], "caution": "Some of these results are doubtful; see the notes after them.", "values": {"sites": null}, "structure": {"cell": {"a": 4.663, "c": 12.181}, "sites": [["Na", "2g", 0, 0, 0.3111], ["Pd", "1a", 0, 0, 0], ["In", "2e", 0, 0.5, 0.5], ["In", "2h", 0.5, 0.5, 0.3069], ["In", "4i", 0, 0.5, 0.1259]], "relaxed_in": "r²SCAN", "starting_structure": "a calculated one from the Alexandria database"}, "ground_state": {"method": "r²SCAN", "program": "dft", "energy_above_hull_meV_per_atom": 29, "magnetic_order": "none"}, "notes_on_the_results": {"notes": ["The gradients are for atoms at rest. Vzz is the tensor's principal value of largest size, in 10²¹ V/m², and η its asymmetry. C_Q is the size of eQVzz/h, for ¹¹⁵In, which has spin 9/2 and Q = +772 mb (Stone, IAEA, INDC(NDS)-0833, 2021). A site's number counts its element's sites in the structure's order. None is given as a value, since a gradient at In didn't settle.", "At In1, Vzz = −2.44 at right angles to c and η = 0.45, so ¹¹⁵In has C_Q = 45.6 MHz and its highest NQR line at 7.47 MHz. A coarser mesh of k-points changes it by 17%.", "The gradient at In2 didn't settle, since its Vzz of about −0.63 changes by 0.23 on a coarser mesh of k-points.", "At In3, Vzz = +11.6 at right angles to c and η = 0.45, so ¹¹⁵In has C_Q = 216 MHz and its highest NQR line at 35.4 MHz.", "By Löwdin's projections, In1's p orbital along the axis of Vzz holds 0.69 electrons, and the two across it 0.62 each on average; In3's p orbital along the axis of Vzz holds 0.54 electrons, and the two across it 0.71 each on average. These counts move charge from anions to cations, so they compare only between sites with like neighbours, and to about 0.03 electron. In our tests an imbalance of under 0.2 electron followed the gradient poorly.", "Vzz at other sites: Na +0.10, Pd +1.11. Vzz at Pd is unsure, since it changes much with the k-points.", "At another element's site that isn't called unsure, a coarser mesh of k-points may change the gradient by up to a quarter, or by 0.04 × 10²¹ V/m² where it is small."]}, "run_times": {"this_property": ["r²SCAN single point with electric field gradients (11 atoms, 726 k-points): 7 s on 16 vCPUs (Intel Xeon).", "r²SCAN single point with electric field gradients (11 atoms, 324 k-points): 25 s on 4 vCPUs (Intel Xeon).", "r²SCAN single point (11 atoms, 324 k-points): 40 s on 4 vCPUs (Intel Xeon).", "Together these used 6.2 vCPU-minutes."]}}